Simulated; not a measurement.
{"formula": "SrZnNiF6", "space_group": "P-31c", "property": "surface energy and band edges", "of": {"face": "(1 0 -1 0)", "termination": "4 F, with ZnNi at 0.14 Å beneath it as cut"}, "method": {"name": "r²SCAN+U (U = 2.4 eV on Ni) on a slab, with HSE06 for the band edges that are marked so", "program": "dft", "known_error": "Magnets with a gap are untested, and on ten faces of other crystals ionisation energies were on average 0.8 eV too low in r²SCAN and 0.4 eV off in HSE06, and up to 1.7 and 1.1 too low. No slab in those tests had a U."}, "notes": ["The slab was started in the crystal's magnetic order, and no other was tried at the face.", "The band edges are the crystal's own, and leave out the face's states in the gap.", "The moments are sizes, for each element's outermost atoms, however deep those lie. Each is within a sphere whose radius is about 0.4 of its atom's shortest bond, so a change in that bond at the face changes the value by that alone.", "The cut breaks 7.3 Ni–F (2.01 Å) and 7.3 Zn–F (2.03 Å) bonds per nm², for the two new faces together.", "With a U, the d or f electrons at a face may have several states, and no other was sought.", "The slab is bare and stoichiometric. A learned potential (PET-OMat) chose its cut and starting positions, from which r²SCAN+U relaxed it, with its middle held. A reconstruction may have been missed.", "The remaining notes are on the crystal's structure and ground state.", "In our tests on five chlorides and bromides, the gap in r²SCAN with a U was up to 1.5 eV too narrow. We have tested no fluoride, whose gap may be several eV too narrow.", "r²SCAN+U can choose the wrong magnetic order, or give one to a crystal that really has none."], "caution": "The crystal's structure or ground state is in some doubt; see the notes after the results.", "structure": {"cell": {"a": 5.279, "c": 10.448}, "sites": [["Sr", "2b", 0, 0, 0], ["Zn", "2c", "1/3", "2/3", 0.25], ["Ni", "2d", "2/3", "1/3", 0.25], ["F", "12i", 0.0031, 0.3658, 0.6434]], "relaxed_in": "r²SCAN+U (U = 2.4 eV on Ni)", "starting_structure": "a calculated one from the Alexandria database", "slab": {"atoms": 90, "thickness_A": 22.9, "surface_cell": {"a": 5.28, "b": 10.45, "gamma": 90.0}}}, "values": {"surface_energy_J_per_m2": 0.8, "ionisation_energy_eV": 7.73, "electron_affinity_eV": 2.36, "ionisation_energy_hse06_eV": 8.25, "electron_affinity_hse06_eV": 1.9, "gap_at_face_eV": 4.27, "empty_surface_states_below_conduction_bottom_eV": 1.09, "tensile_surface_stress_averaged_over_directions_N_per_m": 0.4, "outer_atoms_move_out_from_slab_middle_A": {"F": 0.02}, "moment_within_spheres_of_topmost_atoms_μB": {"Ni": 1.66}, "their_moment_within_spheres_in_the_crystal_μB": {"Ni": 1.75}}, "ground_state": {"method": "r²SCAN+U", "program": "dft", "energy_above_hull_meV_per_atom": 13, "magnetic_order": "ferromagnetic", "kind_of_order_is_decided_in_this_method": false}, "notes_on_the_results": {"notes": ["Another cut of this face gives 0.75 J/m².", "The remaining notes are on the crystal's structure and ground state.", "The magnetic order is undecided, since the lowest states are too close to rank with confidence.", "The gap depends on the order: in r²SCAN+U and on the same k-points, another state, with opposed spins and no net moment, has a gap that is 0.05 eV wider."]}, "run_times": {"this_property": ["The learned potential PET-OMat, first guess at the structure, which DFT may not use (18 atoms): 10 s on 4 vCPUs (AMD EPYC).", "The learned potential PET-OMat, screening and relaxations of candidate slabs, 4 runs: from 86 s (at most 96 atoms, 1 face) to 7.9 min (at most 96 atoms, 12 faces) on 16 vCPUs (AMD EPYC), summing to 15 min.", "r²SCAN+U relaxation in a fixed cell, 10 runs (8 k-points, spin-polarised, cell with vacuum): from 51 s (54 atoms, 4 steps) to 8.6 min (90 atoms, 7 steps) on 16 vCPUs (Intel Xeon), summing to 30 min.", "r²SCAN+U single point, 17 runs (spin-polarised, cell with vacuum): from 26 s (54 atoms, 6 k-points) to 2.8 min (90 atoms, 8 k-points) on 16 vCPUs (Intel Xeon), summing to 24 min.", "r²SCAN+U single point, 3 runs (18 atoms, spin-polarised): from 27 s (48 k-points) to 73 s (56 k-points) on 4 vCPUs (Intel Xeon), summing to 2.8 min.", "r²SCAN+U single point with band energies, 5 runs (90 atoms, 8 k-points, bands at 22 k-points, spin-polarised, cell with vacuum): 3.5 to 15 min each on 16 vCPUs (Intel Xeon), summing to 40 min.", "r²SCAN+U single point with band energies (18 atoms, 32 k-points, bands at 1 k-point, spin-polarised): 15 s on 4 vCPUs (Intel Xeon).", "HSE06 single point with band energies (18 atoms, 32 k-points, bands at 3 k-points, spin-polarised): 53 s on 16 vCPUs (AMD EPYC).", "HSE06 single point, 5 runs (54 atoms, spin-polarised, cell with vacuum): from 3.7 min (3 k-points) to 9.6 min (6 k-points) on 16 vCPUs (Intel Xeon), summing to 36 min.", "Together these used 39 vCPU-hours.", "These runs were for 5 cuts of its faces together."]}}